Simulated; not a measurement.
{"formula": "Sr2GaSn3", "space_group": "Cm", "property": "orbital make-up of the electronic states", "method": {"name": "r²SCAN, with Löwdin's projections of the states", "program": "our DFT code", "known_error": "In our tests on 61 crystals, our DFT code and VASP agreed within 0.05 eV on a centre and 1 point on a share nine times in ten, but another choice of orbitals often changes a share by 10 to 60% of itself, and typically moves a centre by 0.1 eV, or by 0.3 for an early metal's d and 0.7 for a metal's p."}, "notes": ["Our DFT code projects the states on free atoms' orbitals, made orthogonal by Löwdin's method, and our own script averages over energy, so counts and shares are approximate.", "A shell's centre is the mean energy of the middle 80% of its filled states, over all its element's atoms, and its marks are the means around their 10% and 90% points. Its count includes its share of the bonds, so a formally empty shell has one too.", "Energies are from the Fermi level, and states are counted down to −17 eV. A shell may have gaps between its marks, so its centre is a mean and needn't be a level. Weight in a distant band can pull a mark far out, and the centre too.", "Densities of states are of both spins, and are converged to about 5%, except beside narrow peaks and in dips. Those at the Fermi level are averaged over about 0.1 eV, so beside a steep edge they take in its tail.", "The rest of the states lies in shells that aren't named, such as most elements' outer s, or in no orbital, as between the atoms. Most metals' empty p shells aren't projected on, so their neighbours' counts and shares take in part of that weight.", "The empty d shell of Sr is projected on for the shares, and not for the counts.", "The d shell of Sr is wide enough to take in part of the neighbours' states, so its weight at the Fermi level can be too high.", "These states are calculated without spin–orbit coupling, which would split Sn 5p."], "values": {"filled_shells": {"Ga 4s": {"electrons_per_atom": 1.2, "centre_eV": -6.69, "lower_mark_eV": -9.3, "upper_mark_eV": -3.2}, "Ga 4p": {"electrons_per_atom": 2.3, "centre_eV": -3.34, "lower_mark_eV": -7.8, "upper_mark_eV": -1.0}, "Sn 5s": {"electrons_per_atom": 1.5, "centre_eV": -7.14, "lower_mark_eV": -9.3, "upper_mark_eV": -3.1}, "Sn 5p": {"electrons_per_atom": 3.1, "centre_eV": -2.2, "lower_mark_eV": -5.9, "upper_mark_eV": -0.6}}, "states_at_the_fermi_level_per_eV_per_atom": 0.36, "mean_states_per_eV_per_atom_in_ranges_from_the_fermi_level": {"−1.5 to 0 eV": 0.51, "−0.3 to 0 eV": 0.37, "0 to 0.3 eV": 0.32, "0 to 1.5 eV": 0.41}, "shares_at_the_fermi_level_percent": {"Sn 5p": 55, "Sr 4d": 29, "Sn 5s": 7, "Ga 4p": 4, "Ga 4s": 1, "the rest": 4}, "states_at_the_fermi_level_per_eV_per_atom_of_its_element": {"Sr 4d": 0.31, "Ga 4s": 0.028, "Ga 4p": 0.088, "Sn 5s": 0.048, "Sn 5p": 0.39}}, "structure": {"cell": {"a": 12.574, "b": 4.517, "c": 8.755, "beta": 133.45}, "sites": [["Sr", "2a", 0, 0, 0], ["Sr", "2a", 0.4361, 0, 0.5337], ["Ga", "2a", 0.0616, 0, 0.4255], ["Sn", "2a", 0.2429, 0, 0.8615], ["Sn", "2a", 0.6966, 0, 0.4562], ["Sn", "2a", 0.7473, 0, 0.088]], "relaxed_in": "r²SCAN", "starting_structure": "a calculated one from the Alexandria database"}, "ground_state": {"method": "r²SCAN", "program": "our DFT code", "energy_above_hull_meV_per_atom": 76, "magnetic_order": "none"}, "notes_on_the_results": {"notes": ["Within 1.5 eV of the Fermi level the density of states, per eV and atom and averaged over about 0.1 eV, is highest (0.78) at −1.45 eV. Within 1.5 eV of the Fermi level it is lowest (0.26) at +0.40 eV."]}, "run_times": {"this_property": ["Our DFT code, r²SCAN single point with density of states, 2 runs (6 atoms, 9×9×9 k-mesh, 16×16×16 k-mesh for the density of states): 77 to 99 s each on 16 vCPUs (AMD EPYC).", "Of these, the runs added for the analysis of the shells (methods run: r²SCAN) used 26 vCPU-minutes.", "Of these, the runs added for the analysis of the Fermi level (methods run: r²SCAN) used 21 vCPU-minutes.", "A calculation may also rest on runs that weren't added for it."]}}